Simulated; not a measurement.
{"formula": "La5AgPb3", "space_group": "P6_3/mcm", "property": "Bader charges", "method": {"name": "r²SCAN, with Bader's analysis of the density", "program": "our DFT code", "known_error": "In our tests on over 100 crystals, our DFT code's and VASP's mean charges of an element differed by 0.01 e in the median, and by about 0.3 e at most, in perchlorates, where our DFT code's match a calculation with all the electrons."}, "notes": ["Sites are numbered by element in the order of the structure's list, and are given only where an element's atoms differ by 0.05 e or more.", "A Bader charge is not an oxidation state: in a salt it's usually smaller, and in an alloy it also counts how the atoms share the space.", "Our own script averages the atoms' charges, and gives any maximum of the density on a bond between two like atoms of a non-metal or metalloid to those atoms.", "Electrons between the atoms, as in an electride, count as an atom's unless the density has a maximum there.", "The values leave out spin–orbit coupling.", "The remaining notes are on the crystal's structure and ground state.", "r²SCAN can give a metal moments that are too large, or that the real one lacks, and can choose the wrong order."], "structure": {"cell": {"a": 9.856, "c": 6.973}, "sites": [["La", "4d", "1/3", "2/3", 0], ["La", "6g", 0.2739, 0, 0.25], ["Ag", "2b", 0, 0, 0], ["Pb", "6g", 0.6232, 0, 0.25]], "relaxed_in": "r²SCAN", "starting_structure": "a calculated one from the Materials Project"}, "values": {"mean_charges_e": {"La": 1.25, "Ag": -0.87, "Pb": -1.79}, "charges_of_unlike_sites_e": {"La1": 1.07, "La2": 1.37}, "mean_basin_volumes_Å3": {"La": 26.7, "Ag": 29.0, "Pb": 43.6}}, "ground_state": {"method": "r²SCAN", "program": "our DFT code", "energy_above_hull_meV_per_atom": 19, "magnetic_order": "ferromagnetic"}, "run_times": {"this_property": ["Our DFT code, r²SCAN single point with Bader charges (18 atoms, 252 k-points, spin-polarised): 82 s on 16 vCPUs (AMD EPYC)."]}}